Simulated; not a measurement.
{"formula": "Ag2In2SeS3", "space_group": "C2", "property": "surface energy and band edges", "of": {"face": "(2 0 -1)", "terminations": ["Ag, with S at 0.50 Å beneath it as cut", "S, with In at 0.56 Å beneath it as cut"]}, "method": {"name": "r²SCAN+rVV10 on a slab, with HSE06 for the band edges that are marked so", "program": "dft", "known_error": "In our tests on ten faces, ionisation energies were on average 0.4 eV off in HSE06 and 0.8 in r²SCAN, and up to 1.1 and 1.7 too low (MgO), and seven faces' affinities 0.3 and 0.4 eV off on average, and up to 0.9 and 1.2; the surface energy is untested."}, "notes": ["The cut breaks 5.3 Ag–S (2.52 to 2.55 Å), 2.6 Ag–Se (2.67 Å) and 2.6 In–S (2.48 Å) bonds per nm², for the two new faces together.", "The slab's two sides differ, so its energy and stress are their means, and any pair of numbers is in the order of the terminations.", "The slab is bare and stoichiometric. A learned potential (PET-OMat) chose its cut and starting positions, from which r²SCAN+rVV10 relaxed it, with its middle held. A reconstruction may have been missed.", "The remaining notes are on the crystal's structure and ground state.", "r²SCAN+rVV10 puts Cu's and Ag's filled d levels too high, so such a compound's gap is typically 0.6 to 1.1 eV too narrow, and can close."], "caution": "Some of these results are doubtful; see the notes after them.", "values": {"mean_surface_energy_J_per_m2": 0.53, "ionisation_energy_eV": [5.77, 5.9], "electron_affinity_eV": [5.08, 5.2], "ionisation_energy_hse06_eV": [6.17, 6.31], "electron_affinity_hse06_eV": [4.82, 4.96], "mean_tensile_surface_stress_averaged_over_directions_N_per_m": 0.0, "outer_atoms_move_out_from_slab_middle_A": [{"Ag": -0.82}, {"S": -0.14}]}, "structure": {"cell": {"a": 12.827, "b": 5.879, "c": 5.974, "beta": 117.4}, "sites": [["Ag", "4c", 0.1346, 0, 0.8647], ["In", "4c", 0.1251, 0.4866, 0.377], ["Se", "2a", 0, 0.7459, 0], ["S", "2b", 0, 0.2502, 0.5], ["S", "4c", 0.2479, 0.2338, 0.2631]], "relaxed_in": "r²SCAN+rVV10", "starting_structure": "a calculated one from the Open Quantum Materials Database", "slab": {"atoms": 32, "thickness_A": 21.1, "surface_cell": {"a": 5.88, "b": 7.08, "gamma": 65.5}}}, "ground_state": {"method": "r²SCAN+rVV10", "program": "dft", "energy_above_hull_meV_per_atom": 7, "magnetic_order": "none"}, "notes_on_the_results": {"notes": ["Relaxing moves Ag atoms by up to 1.0 Å, so the values are of a face that has rearranged, and may no longer end as it was cut."]}, "run_times": {"this_property": ["The learned potential PET-OMat, first guess at the structure, which DFT may not use (8 atoms): 12 s on 4 vCPUs (AMD EPYC).", "The learned potential PET-OMat, screening and relaxations of candidate slabs, 3 runs (at most 128 atoms): from 39 s (1 face) to 5.3 min (15 faces) on 16 vCPUs (AMD EPYC), summing to 6.9 min.", "r²SCAN+rVV10 single point, 16 runs (cell with vacuum): from 11 s (24 atoms, 9 k-points) to 40 s (32 atoms, 20 k-points) on 16 vCPUs, summing to 7.1 min.", "r²SCAN+rVV10 single point, 3 runs (8 atoms, 140 k-points): 16 to 18 s each on 4 vCPUs (AMD EPYC), summing to 52 s.", "r²SCAN+rVV10 relaxation in a fixed cell, 8 runs (16 k-points, cell with vacuum): from 26 s (24 atoms, 5 steps) to 63 s (32 atoms, 5 steps) on 16 vCPUs (AMD EPYC), summing to 5.7 min.", "r²SCAN+rVV10 single point with band energies, 4 runs (32 atoms, 20 k-points, bands at 29 k-points, cell with vacuum): 82 to 94 s each on 16 vCPUs, summing to 5.8 min.", "r²SCAN+rVV10 single point with band energies, 2 runs (8 atoms, bands at 1 k-point): 17 s (75 k-points) and 23 s (5×5×5 k-mesh) on 4 vCPUs (AMD EPYC).", "HSE06 single point with band energies (8 atoms, 75 k-points, bands at 1 k-point): 23 s on 16 vCPUs (AMD EPYC).", "HSE06 single point, 4 runs (24 atoms, 9 k-points, cell with vacuum): 6.0 to 6.9 min each on 16 vCPUs (AMD EPYC), summing to 26 min.", "Together these used 14 vCPU-hours.", "These runs were for 4 cuts of its faces together."]}}